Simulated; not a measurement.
{"material": "amorphous MgO on GaSb", "family": "amorphous insulators on silicon, germanium and other cubic channels", "design": {"channel": "GaSb", "host": "Mg", "guest": null, "share": 0.3, "nitrogen": 0}, "what": "one periodic stack of amorphous MgO and GaSb(001), with two interfaces", "formula": "Ga48Mg99O111Sb40", "method": "A stack is periodic, with two abrupt interfaces on GaSb(001), and has no native oxide, interlayer, hydrogen or fixed charge. Both of the channel's faces end in Ga. The insulator has just enough extra anions to take the electrons of the faces' cut bonds. The insulator was melted and quenched between the faces by the learned potential PET-MAD, with every mass set to 25 u, under restraints that keep the channel whole, its back bonds free of anions, the anions apart and the film unpolarised. Then r²SCAN relaxed it for up to about eight steps at one k-point, with the channel's inner planes held, and lined up the two sides by the potentials at their atoms. The insulator's edges are medians over 6 cells of the glass alone, which PET-MAD quenched and r²SCAN relaxed. They are from PBE0 with 1/ε∞ of exact exchange, in one snapshot of PET-MAD's zero-point and 300 K vibrations. The channel's edges are HSE06's at r²SCAN's lattice, with the valence edge raised as spin–orbit coupling raises r²SCAN's. The code is our DFT code, but for the channel's lattice and spin–orbit shift and the glass's ε∞, which are VASP's.", "check_against_measurements": {"summary": "This method failed its check, against internal photoemission from one group on 12 channels and photoemission from seven groups on silicon. Between channels, a change in the insulator's conduction edge over the channel's valence edge was 0.68 eV off (root mean square), where 0.5 was allowed and predicting no change gives 0.70. A change of insulator was 0.69 eV off for electrons, against 0.64, and 0.87 for holes, against 0.92. Without silica, both were about twice as far off as predicting no change. Against internal photoemission, the conduction edges of insulators other than silica lay 0.5 eV too low on silicon, on average, and 0.5 eV too high on germanium. Barriers for holes were 0.7 eV too high on average, and Al₂O₃'s and HfO₂'s on silicon 0.9 to 2.3 eV too high. Nine of the alloy channels weren't compared, SiGe among them. The channel's gap, which the barrier for electrons subtracts, is unchecked, as are the density, the permittivity and the bonds.", "properties": {}}, "caveats": ["The potential feels no long-range field, and it sets where the ions near the interface end up, and so the interface's dipole. Melting eight pairs again in r²SCAN moved their mean barriers by up to 0.7 eV, and the standard errors leave that out.", "A stack has a gap if r²SCAN gives it over 0.3 eV at its one k-point. The others are averaged in, and the mean is unsound if they are the majority.", "By our own rule, a cell is partly crystallised if its cations' strongest Bragg peak is over half a perfect crystal's. Glassy ones have 0.15 to 0.4 of it, and some lie between.", "The hybrid's gaps of these glasses can miss those of real films by about 2 eV either way. Silica's is 9.9 eV against a measured 8.9 (Afanas'ev and Stesmans, 2000)."], "this_stack": {"electron_barrier_ev": 1.312, "hole_barrier_ev": 3.832, "r2scan_gap_at_one_k_point_ev": 1.139}, "mean_of_all_stacks": {"electron_barrier_ev": 1.693, "hole_barrier_ev": 3.451, "percent_with_a_gap": 100.0}, "partly_crystallised": false, "strongest_bragg_peak_of_the_cations": 0.422, "mean_atom_of_the_channel_faces": {"bonds_to_insulator_anions": 2.0, "bonds_to_insulator_cations": 0.438, "bonds_along_the_face": 0.0, "share_with_under_four_bonds": 0.0}, "largest_force_left_ev_angstrom": 0.034, "quench_ps": 13.8, "structure_from_learned_potential": {"lattice_angstrom": [[12.272, 0.0, 0.0], [0.0, 12.272, 0.0], [0.0, 0.0, 34.721]], "sites_fractional": [["Ga", 0.9999, 0.0057, 0.4426], ["Ga", 0.2834, 0.2616, 0.4335], ["Ga", 0.9904, 0.4762, 0.4355], ["Ga", 0.2497, 0.7981, 0.4457], ["Ga", 0.4728, 0.9873, 0.4459], ["Ga", 0.7672, 0.3044, 0.4466], ["Ga", 0.472, 0.4788, 0.442], ["Ga", 0.8044, 0.7912, 0.4517], ["Sb", 0.1336, 0.3703, 0.3943], ["Sb", 0.3863, 0.1183, 0.3925], ["Sb", 0.1262, 0.8928, 0.3944], ["Sb", 0.3631, 0.635, 0.4044], ["Sb", 0.6261, 0.3897, 0.3958], ["Sb", 0.8674, 0.1387, 0.404], ["Sb", 0.6325, 0.8748, 0.4082], ["Sb", 0.8773, 0.6324, 0.4], ["Ga", 0.9973, 0.2461, 0.3545], ["Ga", 0.2533, 0.0037, 0.3501], ["Ga", 0.0025, 0.7517, 0.3542], ["Ga", 0.2532, 0.5071, 0.3539], ["Ga", 0.5091, 0.2555, 0.3523], ["Ga", 0.75, 0.0037, 0.3578], ["Ga", 0.5027, 0.7497, 0.3584], ["Ga", 0.7561, 0.5104, 0.353], ["Sb", 0.125, 0.125, 0.3093], ["Sb", 0.375, 0.375, 0.3093], ["Sb", 0.125, 0.625, 0.3093], ["Sb", 0.375, 0.875, 0.3093], ["Sb", 0.625, 0.125, 0.3093], ["Sb", 0.875, 0.375, 0.3093], ["Sb", 0.625, 0.625, 0.3093], ["Sb", 0.875, 0.875, 0.3093], ["Ga", 0.0, 0.0, 0.2651], ["Ga", 0.25, 0.25, 0.2651], ["Ga", 0.0, 0.5, 0.2651], ["Ga", 0.25, 0.75, 0.2651], ["Ga", 0.5, 0.0, 0.2651], ["Ga", 0.75, 0.25, 0.2651], ["Ga", 0.5, 0.5, 0.2651], ["Ga", 0.75, 0.75, 0.2651], ["Sb", 0.125, 0.375, 0.2209], ["Sb", 0.375, 0.125, 0.2209], ["Sb", 0.125, 0.875, 0.2209], ["Sb", 0.375, 0.625, 0.2209], ["Sb", 0.625, 0.375, 0.2209], ["Sb", 0.875, 0.125, 0.2209], ["Sb", 0.625, 0.875, 0.2209], ["Sb", 0.875, 0.625, 0.2209], ["Ga", 0.0, 0.25, 0.1767], ["Ga", 0.25, 0.0, 0.1767], ["Ga", 0.0, 0.75, 0.1767], ["Ga", 0.25, 0.5, 0.1767], ["Ga", 0.5, 0.25, 0.1767], ["Ga", 0.75, 0.0, 0.1767], ["Ga", 0.5, 0.75, 0.1767], ["Ga", 0.75, 0.5, 0.1767], ["Sb", 0.125, 0.125, 0.1325], ["Sb", 0.375, 0.375, 0.1325], ["Sb", 0.125, 0.625, 0.1325], ["Sb", 0.375, 0.875, 0.1325], ["Sb", 0.625, 0.125, 0.1325], ["Sb", 0.875, 0.375, 0.1325], ["Sb", 0.625, 0.625, 0.1325], ["Sb", 0.875, 0.875, 0.1325], ["Ga", 0.0044, 0.9978, 0.0873], ["Ga", 0.252, 0.2475, 0.087], ["Ga", 0.0014, 0.4971, 0.0875], ["Ga", 0.2469, 0.7537, 0.0896], ["Ga", 0.5074, 0.9929, 0.0892], ["Ga", 0.7452, 0.2558, 0.0896], ["Ga", 0.5066, 0.4937, 0.0879], ["Ga", 0.7577, 0.7425, 0.0868], ["Sb", 0.124, 0.372, 0.0424], ["Sb", 0.3861, 0.117, 0.0448], ["Sb", 0.131, 0.872, 0.0405], ["Sb", 0.3734, 0.6226, 0.0508], ["Sb", 0.6316, 0.3719, 0.0388], ["Sb", 0.8748, 0.1332, 0.0496], ["Sb", 0.6325, 0.869, 0.0445], ["Sb", 0.8792, 0.6114, 0.0382], ["Ga", 0.9689, 0.2704, 0.0014], ["Ga", 0.2981, 0.9642, 0.0007], ["Ga", 0.0456, 0.7044, 0.9995], ["Ga", 0.2437, 0.5139, 0.0044], ["Ga", 0.5395, 0.2046, 0.9999], ["Ga", 0.7507, 0.0131, 0.006], ["Ga", 0.4863, 0.7514, 0.0069], ["Ga", 0.7769, 0.4637, 0.9882], ["Mg", 0.7812, 0.3896, 0.7304], ["O", 0.3598, 0.8955, 0.4689], ["Mg", 0.4515, 0.8099, 0.9321], ["O", 0.2582, 0.6614, 0.8337], ["Mg", 0.5326, 0.506, 0.7028], ["Mg", 0.9494, 0.5867, 0.7748], ["Mg", 0.0108, 0.9118, 0.8738], ["Mg", 0.5241, 0.1341, 0.6107], ["Mg", 0.2239, 0.0758, 0.6592], ["Mg", 0.8818, 0.8316, 0.9424], ["Mg", 0.7542, 0.545, 0.6479], ["Mg", 0.5406, 0.9434, 0.8757], ["O", 0.1776, 0.2956, 0.5497], ["O", 0.5222, 0.514, 0.4899], ["Mg", 0.2495, 0.8271, 0.6558], ["O", 0.009, 0.7371, 0.9475], ["O", 0.6259, 0.1755, 0.5653], ["Mg", 0.8624, 0.4419, 0.8204], ["O", 0.8107, 0.1698, 0.9122], ["O", 0.9678, 0.8167, 0.7039], ["O", 0.5955, 0.5009, 0.6498], ["O", 0.4502, 0.7145, 0.5471], ["O", 0.8538, 0.9572, 0.9738], ["Mg", 0.6611, 0.4631, 0.5093], ["O", 0.2001, 0.1613, 0.8269], ["O", 0.961, 0.439, 0.5663], ["Mg", 0.0002, 0.5757, 0.5944], ["O", 0.4099, 0.5377, 0.5926], ["O", 0.7623, 0.6793, 0.6794], ["O", 0.6329, 0.7079, 0.7698], ["O", 0.8103, 0.7168, 0.9081], ["Mg", 0.286, 0.3529, 0.5099], ["O", 0.0126, 0.1898, 0.9588], ["O", 0.3958, 0.8587, 0.9831], ["O", 0.4185, 0.4701, 0.8975], ["O", 0.8657, 0.9453, 0.8975], ["Mg", 0.0395, 0.3099, 0.5771], ["Mg", 0.384, 0.3451, 0.934], ["Mg", 0.1726, 0.549, 0.7969], ["O", 0.0531, 0.0573, 0.6622], ["Mg", 0.2581, 0.4792, 0.581], ["O", 0.9565, 0.7671, 0.8464], ["O", 0.6582, 0.4927, 0.739], ["O", 0.9725, 0.1641, 0.5585], ["O", 0.8048, 0.5814, 0.8002], ["O", 0.8841, 0.3656, 0.9701], ["Mg", 0.7527, 0.0117, 0.6093], ["O", 0.2199, 0.2111, 0.6887], ["O", 0.605, 0.7252, 0.6145], ["Mg", 0.4505, 0.99, 0.6677], ["O", 0.4123, 0.4008, 0.6914], ["O", 0.5179, 0.2894, 0.6216], ["Mg", 0.0706, 0.1384, 0.8586], ["O", 0.8213, 0.7561, 0.5019], ["Mg", 0.3583, 0.1209, 0.5098], ["Mg", 0.928, 0.2818, 0.92], ["O", 0.1623, 0.6226, 0.9803], ["O", 0.4968, 0.2269, 0.9476], ["Mg", 0.2582, 0.2821, 0.8599], ["Mg", 0.9355, 0.4554, 0.5106], ["Mg", 0.3896, 0.8377, 0.5209], ["Mg", 0.2828, 0.4266, 0.7235], ["O", 0.2066, 0.7157, 0.6949], ["Mg", 0.0654, 0.4378, 0.8597], ["O", 0.1337, 0.9098, 0.7619], ["O", 0.2976, 0.5443, 0.7621], ["Mg", 0.7573, 0.7516, 0.6276], ["O", 0.7955, 0.1181, 0.8185], ["Mg", 0.9205, 0.0607, 0.9358], ["Mg", 0.3925, 0.1058, 0.925], ["Mg", 0.3203, 0.7832, 0.8677], ["Mg", 0.3267, 0.6976, 0.5865], ["Mg", 0.1444, 0.6121, 0.5107], ["O", 0.3666, 0.7895, 0.7593], ["Mg", 0.6706, 0.9396, 0.6747], ["Mg", 0.9199, 0.0689, 0.7908], ["O", 0.4151, 0.2634, 0.5359], ["O", 0.9979, 0.5806, 0.6515], ["O", 0.9258, 0.8824, 0.4581], ["Mg", 0.6047, 0.8088, 0.8117], ["O", 0.0402, 0.288, 0.8788], ["O", 0.6514, 0.3517, 0.854], ["Mg", 0.7055, 0.0035, 0.7855], ["O", 0.3536, 0.0914, 0.6181], ["Mg", 0.2208, 0.9556, 0.9094], ["O", 0.8955, 0.5508, 0.7237], ["Mg", 0.8423, 0.6578, 0.5424], ["O", 0.7158, 0.5145, 0.9439], ["Mg", 0.5475, 0.3143, 0.5669], ["O", 0.3362, 0.4582, 0.9689], ["O", 0.1123, 0.8379, 0.6292], ["O", 0.0338, 0.2788, 0.6329], ["Mg", 0.1014, 0.7751, 0.7334], ["O", 0.8167, 0.623, 0.5982], ["O", 0.2457, 0.0632, 0.5428], ["O", 0.4771, 0.9496, 0.5523], ["O", 0.3959, 0.3494, 0.4576], ["Mg", 0.6553, 0.1644, 0.9304], ["Mg", 0.4227, 0.4135, 0.6351], ["O", 0.0206, 0.4561, 0.8004], ["O", 0.2972, 0.9555, 0.6847], ["Mg", 0.9865, 0.1318, 0.6172], ["O", 0.8921, 0.3782, 0.4609], ["Mg", 0.9816, 0.309, 0.7664], ["O", 0.774, 0.0209, 0.5508], ["O", 0.0301, 0.1538, 0.7609], ["O", 0.4711, 0.6536, 0.704], ["O", 0.6802, 0.9201, 0.8417], ["Mg", 0.742, 0.8485, 0.886], ["Mg", 0.5039, 0.7406, 0.6588], ["O", 0.2273, 0.433, 0.839], ["Mg", 0.3802, 0.243, 0.7056], ["Mg", 0.8141, 0.65, 0.8515], ["O", 0.8615, 0.9259, 0.776], ["O", 0.3293, 0.6878, 0.9136], ["Mg", 0.3272, 0.6647, 0.7253], ["O", 0.8283, 0.3357, 0.7815], ["Mg", 0.6547, 0.1595, 0.7157], ["Mg", 0.634, 0.5585, 0.7919], ["O", 0.7989, 0.5193, 0.5227], ["Mg", 0.5666, 0.5703, 0.5986], ["O", 0.7933, 0.3997, 0.6296], ["Mg", 0.4134, 0.5741, 0.9417], ["Mg", 0.3276, 0.1872, 0.7947], ["Mg", 0.9908, 0.8534, 0.7971], ["Mg", 0.5158, 0.8236, 0.5851], ["Mg", 0.2816, 0.5478, 0.8751], ["O", 0.8286, 0.1496, 0.6222], ["O", 0.346, 0.0352, 0.7744], ["O", 0.3867, 0.8067, 0.6244], ["O", 0.0817, 0.0425, 0.905], ["Mg", 0.0601, 0.1793, 0.7039], ["O", 0.6585, 0.5878, 0.8683], ["Mg", 0.3703, 0.4116, 0.7994], ["O", 0.1629, 0.4616, 0.6879], ["O", 0.0498, 0.5231, 0.4805], ["O", 0.1038, 0.5858, 0.8881], ["O", 0.2862, 0.2297, 0.9129], ["Mg", 0.933, 0.0174, 0.5328], ["Mg", 0.7957, 0.4633, 0.577], ["Mg", 0.1552, 0.6032, 0.6575], ["Mg", 0.6072, 0.0425, 0.5343], ["Mg", 0.8534, 0.9164, 0.722], ["Mg", 0.1282, 0.1648, 0.5192], ["O", 0.1852, 0.6143, 0.601], ["O", 0.0696, 0.6874, 0.7812], ["O", 0.651, 0.1093, 0.983], ["O", 0.5997, 0.8278, 0.91], ["Mg", 0.1623, 0.9323, 0.5205], ["O", 0.4912, 0.1225, 0.7019], ["O", 0.6146, 0.1577, 0.7734], ["Mg", 0.9846, 0.7914, 0.5036], ["O", 0.4535, 0.7985, 0.8352], ["O", 0.406, 0.2766, 0.834], ["Mg", 0.3902, 0.6612, 0.8012], ["Mg", 0.7391, 0.6297, 0.7332], ["Mg", 0.6476, 0.347, 0.6469], ["O", 0.2456, 0.2103, 0.4811], ["Mg", 0.1672, 0.6951, 0.9276], ["Mg", 0.4986, 0.0622, 0.7539], ["Mg", 0.5261, 0.7879, 0.7369], ["Mg", 0.157, 0.158, 0.9382], ["O", 0.7219, 0.2847, 0.6924], ["Mg", 0.8624, 0.2786, 0.6578], ["O", 0.3841, 0.9429, 0.8972], ["Mg", 0.6549, 0.6645, 0.9236], ["Mg", 0.1395, 0.0531, 0.7888], ["O", 0.0146, 0.6714, 0.5467], ["Mg", 0.1747, 0.3306, 0.6544], ["O", 0.8137, 0.8969, 0.6438], ["Mg", 0.0019, 0.4619, 0.6908], ["O", 0.5553, 0.9249, 0.7749], ["O", 0.4826, 0.5279, 0.8104], ["O", 0.257, 0.8364, 0.5567], ["Mg", 0.2777, 0.9228, 0.7381], ["O", 0.1585, 0.7694, 0.4875], ["O", 0.2739, 0.5139, 0.5249], ["O", 0.5387, 0.8689, 0.6897], ["O", 0.5981, 0.0053, 0.6298], ["Mg", 0.5357, 0.4822, 0.8601], ["O", 0.9548, 0.3173, 0.7087], ["Mg", 0.1061, 0.7086, 0.8469], ["O", 0.5877, 0.1014, 0.8836], ["O", 0.055, 0.0458, 0.4901], ["O", 0.2824, 0.3555, 0.6155], ["O", 0.5049, 0.0907, 0.4859], ["Mg", 0.9516, 0.6217, 0.9093], ["O", 0.6693, 0.3088, 0.488], ["O", 0.1636, 0.8254, 0.8842], ["O", 0.0259, 0.0044, 0.827], ["O", 0.8866, 0.4979, 0.874], ["Mg", 0.4277, 0.5649, 0.5307], ["Mg", 0.9947, 0.9052, 0.6556], ["Mg", 0.5176, 0.2586, 0.4855], ["Mg", 0.9192, 0.6749, 0.6858], ["Mg", 0.7921, 0.1773, 0.5669], ["Mg", 0.5416, 0.2319, 0.855], ["O", 0.0237, 0.8952, 0.5456], ["Mg", 0.3283, 0.9706, 0.5805], ["O", 0.6266, 0.4516, 0.5651], ["Mg", 0.3, 0.2262, 0.582], ["O", 0.2633, 0.0414, 0.956], ["Mg", 0.1036, 0.7876, 0.5772], ["O", 0.7324, 0.0175, 0.718], ["Mg", 0.736, 0.4595, 0.8917], ["O", 0.522, 0.6778, 0.9611], ["Mg", 0.717, 0.2456, 0.8034], ["Mg", 0.7671, 0.0637, 0.8689], ["O", 0.3307, 0.3047, 0.7575], ["Mg", 0.4093, 0.9021, 0.7969]]}, "structure_after_r2scan": {"lattice_angstrom": [[12.272, 0.0, 0.0], [0.0, 12.272, 0.0], [0.0, 0.0, 34.721]], "sites_fractional": [["Ga", 0.9907, 0.0065, 0.4417], ["Ga", 0.2777, 0.2626, 0.4322], ["Ga", 0.9841, 0.4772, 0.4359], ["Ga", 0.2421, 0.7989, 0.445], ["Ga", 0.4654, 0.9886, 0.4457], ["Ga", 0.7596, 0.308, 0.4469], ["Ga", 0.4652, 0.48, 0.4425], ["Ga", 0.7966, 0.792, 0.451], ["Sb", 0.1278, 0.3726, 0.3943], ["Sb", 0.383, 0.1195, 0.3921], ["Sb", 0.1211, 0.8959, 0.3941], ["Sb", 0.3583, 0.636, 0.4049], ["Sb", 0.6212, 0.3941, 0.3961], ["Sb", 0.8611, 0.1414, 0.4041], ["Sb", 0.6272, 0.877, 0.4085], ["Sb", 0.874, 0.6339, 0.4001], ["Ga", 0.9952, 0.2447, 0.3545], ["Ga", 0.252, 0.0028, 0.3498], ["Ga", 0.0014, 0.751, 0.3541], ["Ga", 0.2516, 0.5066, 0.354], ["Ga", 0.5091, 0.2556, 0.3525], ["Ga", 0.7478, 0.0034, 0.3579], ["Ga", 0.501, 0.7489, 0.3588], ["Ga", 0.7553, 0.5105, 0.353], ["Sb", 0.125, 0.125, 0.3093], ["Sb", 0.375, 0.375, 0.3093], ["Sb", 0.125, 0.625, 0.3093], ["Sb", 0.375, 0.875, 0.3093], ["Sb", 0.625, 0.125, 0.3093], ["Sb", 0.875, 0.375, 0.3093], ["Sb", 0.625, 0.625, 0.3093], ["Sb", 0.875, 0.875, 0.3093], ["Ga", 0.0, 0.0, 0.2651], ["Ga", 0.25, 0.25, 0.2651], ["Ga", 0.0, 0.5, 0.2651], ["Ga", 0.25, 0.75, 0.2651], ["Ga", 0.5, 0.0, 0.2651], ["Ga", 0.75, 0.25, 0.2651], ["Ga", 0.5, 0.5, 0.2651], ["Ga", 0.75, 0.75, 0.2651], ["Sb", 0.125, 0.375, 0.2209], ["Sb", 0.375, 0.125, 0.2209], ["Sb", 0.125, 0.875, 0.2209], ["Sb", 0.375, 0.625, 0.2209], ["Sb", 0.625, 0.375, 0.2209], ["Sb", 0.875, 0.125, 0.2209], ["Sb", 0.625, 0.875, 0.2209], ["Sb", 0.875, 0.625, 0.2209], ["Ga", 0.0, 0.25, 0.1767], ["Ga", 0.25, 0.0, 0.1767], ["Ga", 0.0, 0.75, 0.1767], ["Ga", 0.25, 0.5, 0.1767], ["Ga", 0.5, 0.25, 0.1767], ["Ga", 0.75, 0.0, 0.1767], ["Ga", 0.5, 0.75, 0.1767], ["Ga", 0.75, 0.5, 0.1767], ["Sb", 0.125, 0.125, 0.1325], ["Sb", 0.375, 0.375, 0.1325], ["Sb", 0.125, 0.625, 0.1325], ["Sb", 0.375, 0.875, 0.1325], ["Sb", 0.625, 0.125, 0.1325], ["Sb", 0.875, 0.375, 0.1325], ["Sb", 0.625, 0.625, 0.1325], ["Sb", 0.875, 0.875, 0.1325], ["Ga", 0.0042, 0.9972, 0.0865], ["Ga", 0.2516, 0.2461, 0.0866], ["Ga", 0.9994, 0.4961, 0.0871], ["Ga", 0.2458, 0.7545, 0.0891], ["Ga", 0.5064, 0.9927, 0.089], ["Ga", 0.7452, 0.2556, 0.0891], ["Ga", 0.5063, 0.4933, 0.0875], ["Ga", 0.7568, 0.7421, 0.0862], ["Sb", 0.1171, 0.3653, 0.042], ["Sb", 0.383, 0.1134, 0.0438], ["Sb", 0.1279, 0.8696, 0.0385], ["Sb", 0.3686, 0.6182, 0.0505], ["Sb", 0.6269, 0.3673, 0.0377], ["Sb", 0.8682, 0.1273, 0.0483], ["Sb", 0.6267, 0.8647, 0.0435], ["Sb", 0.8717, 0.606, 0.0373], ["Ga", 0.9605, 0.2646, 1.0], ["Ga", 0.2964, 0.9616, 0.9988], ["Ga", 0.037, 0.699, 0.0002], ["Ga", 0.2359, 0.5086, 0.005], ["Ga", 0.5343, 0.2004, 0.9987], ["Ga", 0.7403, 0.0098, 0.0041], ["Ga", 0.4807, 0.745, 0.0057], ["Ga", 0.767, 0.4568, 0.9858], ["Mg", 0.7673, 0.395, 0.7308], ["O", 0.3523, 0.8967, 0.4681], ["Mg", 0.4376, 0.7981, 0.931], ["O", 0.2428, 0.6575, 0.8334], ["Mg", 0.519, 0.5079, 0.704], ["Mg", 0.9411, 0.5799, 0.7707], ["Mg", 0.0031, 0.9037, 0.8729], ["Mg", 0.5093, 0.1373, 0.6101], ["Mg", 0.2099, 0.0749, 0.6577], ["Mg", 0.8721, 0.8211, 0.9422], ["Mg", 0.7408, 0.5484, 0.6507], ["Mg", 0.5213, 0.9352, 0.8756], ["O", 0.1647, 0.2976, 0.548], ["O", 0.5143, 0.5098, 0.491], ["Mg", 0.2376, 0.8273, 0.655], ["O", 0.9959, 0.7241, 0.9478], ["O", 0.6118, 0.176, 0.5651], ["Mg", 0.8538, 0.4434, 0.8176], ["O", 0.7957, 0.1566, 0.909], ["O", 0.9561, 0.8144, 0.7028], ["O", 0.5838, 0.5026, 0.6513], ["O", 0.4364, 0.7147, 0.5462], ["O", 0.8433, 0.9486, 0.9729], ["Mg", 0.6542, 0.4628, 0.5106], ["O", 0.1849, 0.1583, 0.8263], ["O", 0.9503, 0.4429, 0.5669], ["Mg", 0.9962, 0.5785, 0.5939], ["O", 0.4002, 0.5371, 0.5923], ["O", 0.7486, 0.6826, 0.6827], ["O", 0.6162, 0.7071, 0.7717], ["O", 0.7973, 0.7089, 0.9066], ["Mg", 0.2758, 0.355, 0.5086], ["O", 0.0019, 0.1825, 0.9573], ["O", 0.391, 0.8526, 0.9821], ["O", 0.4057, 0.4628, 0.8969], ["O", 0.8594, 0.9343, 0.897], ["Mg", 0.0266, 0.3114, 0.5758], ["Mg", 0.3729, 0.3394, 0.9337], ["Mg", 0.1598, 0.5485, 0.7962], ["O", 0.0399, 0.0583, 0.6608], ["Mg", 0.2485, 0.4779, 0.5803], ["O", 0.9453, 0.7614, 0.8445], ["O", 0.6426, 0.4934, 0.7409], ["O", 0.9561, 0.1663, 0.5579], ["O", 0.7978, 0.5838, 0.7969], ["O", 0.8752, 0.359, 0.9685], ["Mg", 0.7364, 0.0151, 0.6116], ["O", 0.2081, 0.2089, 0.6874], ["O", 0.591, 0.7278, 0.6157], ["Mg", 0.4362, 0.9967, 0.6689], ["O", 0.3982, 0.4023, 0.6913], ["O", 0.5075, 0.2912, 0.6221], ["Mg", 0.0576, 0.134, 0.8581], ["O", 0.8125, 0.7573, 0.5013], ["Mg", 0.348, 0.1235, 0.5085], ["Mg", 0.9129, 0.272, 0.919], ["O", 0.1538, 0.6176, 0.9813], ["O", 0.487, 0.2277, 0.948], ["Mg", 0.248, 0.2792, 0.8588], ["Mg", 0.9247, 0.4621, 0.511], ["Mg", 0.3771, 0.8386, 0.5201], ["Mg", 0.2663, 0.4281, 0.7224], ["O", 0.1955, 0.7152, 0.6936], ["Mg", 0.0522, 0.4314, 0.8584], ["O", 0.1214, 0.9064, 0.7609], ["O", 0.2842, 0.5439, 0.7613], ["Mg", 0.7403, 0.7567, 0.6315], ["O", 0.7884, 0.1118, 0.8155], ["Mg", 0.911, 0.0518, 0.9357], ["Mg", 0.3907, 0.1082, 0.92], ["Mg", 0.3063, 0.7775, 0.8682], ["Mg", 0.3134, 0.6968, 0.5858], ["Mg", 0.1366, 0.6148, 0.5103], ["O", 0.3516, 0.789, 0.7589], ["Mg", 0.6505, 0.9511, 0.6781], ["Mg", 0.9105, 0.0606, 0.787], ["O", 0.4042, 0.2655, 0.5356], ["O", 0.987, 0.5829, 0.6508], ["O", 0.9186, 0.882, 0.4569], ["Mg", 0.5906, 0.8083, 0.8131], ["O", 0.0197, 0.2825, 0.8769], ["O", 0.6388, 0.3346, 0.8523], ["Mg", 0.6944, 0.9987, 0.7855], ["O", 0.3405, 0.0924, 0.6175], ["Mg", 0.2105, 0.9477, 0.9098], ["O", 0.8799, 0.5396, 0.721], ["Mg", 0.8299, 0.6644, 0.544], ["O", 0.709, 0.5055, 0.9404], ["Mg", 0.5364, 0.3165, 0.5675], ["O", 0.3251, 0.4513, 0.969], ["O", 0.1014, 0.8416, 0.6282], ["O", 0.024, 0.2796, 0.6313], ["Mg", 0.0896, 0.7736, 0.7319], ["O", 0.8007, 0.6297, 0.6004], ["O", 0.2353, 0.0674, 0.5422], ["O", 0.4655, 0.9489, 0.5526], ["O", 0.3894, 0.3498, 0.4569], ["Mg", 0.6345, 0.1592, 0.9254], ["Mg", 0.4102, 0.4134, 0.6352], ["O", 0.0099, 0.4524, 0.7982], ["O", 0.2834, 0.9565, 0.684], ["Mg", 0.972, 0.1346, 0.6165], ["O", 0.8839, 0.3819, 0.4615], ["Mg", 0.9692, 0.3047, 0.7646], ["O", 0.761, 0.0195, 0.5525], ["O", 0.0203, 0.1493, 0.7595], ["O", 0.4579, 0.6553, 0.7041], ["O", 0.6698, 0.9221, 0.843], ["Mg", 0.7287, 0.8435, 0.8869], ["Mg", 0.4884, 0.7449, 0.6595], ["O", 0.2131, 0.4298, 0.8383], ["Mg", 0.3649, 0.2442, 0.7056], ["Mg", 0.8111, 0.648, 0.8492], ["O", 0.8493, 0.9175, 0.7733], ["O", 0.3147, 0.6764, 0.913], ["Mg", 0.314, 0.6648, 0.7251], ["O", 0.8167, 0.3339, 0.7805], ["Mg", 0.6363, 0.1666, 0.7195], ["Mg", 0.6192, 0.5586, 0.7956], ["O", 0.7887, 0.525, 0.5243], ["Mg", 0.5569, 0.5706, 0.6], ["O", 0.7842, 0.4043, 0.6325], ["Mg", 0.4012, 0.5657, 0.9414], ["Mg", 0.3066, 0.1878, 0.7925], ["Mg", 0.9782, 0.8448, 0.7954], ["Mg", 0.5011, 0.82, 0.5844], ["Mg", 0.2706, 0.5426, 0.8745], ["O", 0.8143, 0.1524, 0.6224], ["O", 0.329, 0.0327, 0.7749], ["O", 0.3725, 0.8046, 0.6238], ["O", 0.0729, 0.0365, 0.9041], ["Mg", 0.049, 0.1774, 0.7028], ["O", 0.6457, 0.574, 0.8628], ["Mg", 0.353, 0.4097, 0.7978], ["O", 0.1485, 0.4592, 0.6861], ["O", 0.0422, 0.5245, 0.481], ["O", 0.088, 0.5772, 0.8883], ["O", 0.274, 0.2268, 0.9114], ["Mg", 0.9194, 0.019, 0.5325], ["Mg", 0.7873, 0.4687, 0.5792], ["Mg", 0.1438, 0.6015, 0.6572], ["Mg", 0.5944, 0.0426, 0.5346], ["Mg", 0.8349, 0.9119, 0.7188], ["Mg", 0.1179, 0.1681, 0.517], ["O", 0.1741, 0.6117, 0.6006], ["O", 0.0567, 0.6828, 0.778], ["O", 0.6428, 0.1049, 0.9793], ["O", 0.5854, 0.8177, 0.908], ["Mg", 0.1502, 0.9364, 0.5195], ["O", 0.478, 0.1254, 0.7058], ["O", 0.5874, 0.1621, 0.7837], ["Mg", 0.9756, 0.7922, 0.5028], ["O", 0.4396, 0.7914, 0.8344], ["O", 0.3899, 0.275, 0.8307], ["Mg", 0.3768, 0.6574, 0.8014], ["Mg", 0.7257, 0.6295, 0.7371], ["Mg", 0.6357, 0.3497, 0.648], ["O", 0.2369, 0.212, 0.4797], ["Mg", 0.1534, 0.6848, 0.9281], ["Mg", 0.4831, 0.062, 0.7573], ["Mg", 0.5117, 0.7873, 0.7377], ["Mg", 0.1495, 0.151, 0.9377], ["O", 0.7064, 0.2858, 0.6942], ["Mg", 0.8461, 0.2762, 0.6592], ["O", 0.3656, 0.9197, 0.8953], ["Mg", 0.6422, 0.6536, 0.9207], ["Mg", 0.128, 0.0475, 0.7886], ["O", 0.0045, 0.6746, 0.5466], ["Mg", 0.1644, 0.3281, 0.653], ["O", 0.7945, 0.9037, 0.6495], ["Mg", 0.9865, 0.4548, 0.6863], ["O", 0.5403, 0.9247, 0.7768], ["O", 0.4653, 0.522, 0.8105], ["O", 0.2448, 0.8397, 0.5559], ["Mg", 0.2652, 0.9214, 0.7374], ["O", 0.1506, 0.7707, 0.4868], ["O", 0.2651, 0.5152, 0.5244], ["O", 0.5217, 0.8727, 0.691], ["O", 0.5831, 0.0158, 0.633], ["Mg", 0.5191, 0.461, 0.8582], ["O", 0.9443, 0.3112, 0.7071], ["Mg", 0.092, 0.7011, 0.8488], ["O", 0.5325, 0.0969, 0.8847], ["O", 0.0443, 0.0478, 0.4894], ["O", 0.2721, 0.3538, 0.6143], ["O", 0.4956, 0.0918, 0.4859], ["Mg", 0.9355, 0.6073, 0.9109], ["O", 0.6638, 0.3085, 0.489], ["O", 0.1476, 0.8174, 0.8854], ["O", 0.0113, 0.999, 0.8261], ["O", 0.8743, 0.4946, 0.8712], ["Mg", 0.4188, 0.564, 0.531], ["Mg", 0.986, 0.906, 0.6563], ["Mg", 0.5108, 0.2601, 0.4856], ["Mg", 0.9066, 0.6717, 0.6861], ["Mg", 0.7779, 0.1768, 0.5667], ["Mg", 0.5261, 0.2079, 0.8417], ["O", 0.0119, 0.898, 0.5445], ["Mg", 0.3168, 0.972, 0.5798], ["O", 0.6192, 0.4516, 0.5667], ["Mg", 0.2856, 0.2258, 0.5801], ["O", 0.2612, 0.038, 0.9539], ["Mg", 0.092, 0.7934, 0.5762], ["O", 0.7131, 0.0232, 0.7228], ["Mg", 0.7236, 0.4504, 0.8878], ["O", 0.5122, 0.6684, 0.9596], ["Mg", 0.7122, 0.2458, 0.8067], ["Mg", 0.7805, 0.0483, 0.8652], ["O", 0.3091, 0.305, 0.7559], ["Mg", 0.3924, 0.8977, 0.7975]]}, "definitions": "The barrier for holes is the channel's valence edge less the insulator's, and that for electrons is the insulator's conduction edge less the channel's. By our own rule, the glass's valence edge passes over one filled level for every 20 anions, which in oxides usually puts it 0.2 to 0.7 eV under the highest, and with nitrogen can put it further. Its conduction edge passes over up to as many empty levels that are spread over fewer than ten atoms.", "run_times": ["r²SCAN and HSE06 on the channel's crystal in our DFT code (8 atoms): 64 s on 16 vCPUs (AMD EPYC).", "melt, quench and vibrations of the glass with PET-MAD, 6 runs (132 atoms): 2,167 to 2,276 s each on 4 vCPUs (AMD EPYC).", "r²SCAN relaxation of the glass in our DFT code, 6 runs (132 atoms): 111 to 925 s each on 16 vCPUs (AMD EPYC, Intel Xeon).", "levels of the glass in our DFT code, once with HSE06 and twice with dielectric-dependent PBE0, 6 runs (132 atoms): 323 to 548 s each on 16 vCPUs (AMD EPYC).", "melt and quench of the insulator on the channel with PET-MAD, 10 runs (298 atoms): 864 to 1,946 s each on 16 vCPUs (AMD EPYC, Intel Xeon).", "r²SCAN relaxation of the stack in our DFT code, 10 runs (298 atoms): 398 to 759 s each on 16 vCPUs (AMD EPYC, Intel Xeon)."]}